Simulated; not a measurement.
{"formula": "PrPdSb2", "space_group": "P4/nmm", "property": "electric field gradients and quadrupole couplings", "method": {"name": "r²SCAN+rVV10", "program": "our DFT code", "known_error": "In our tests on 74 crystals, 83 quadrupole couplings of various elements lay typically 10% from the measured ones, and within 25% four times in five, though small ones can be far off."}, "notes": ["The gradients are for atoms at rest. Vzz is the tensor's principal value of largest size. A coupling is the size of eQVzz/h, for the isotope's tabulated quadrupole moment Q (Stone, IAEA, INDC(NDS)-0833, 2021). A site's number counts its element's sites in the structure's order.", "Spin–orbit coupling is left out, which can move the gradients at and beside Sb. In our tests it moved some heavy elements' by next to nothing, and Bi's in Bi₂Se₃ by over half.", "The gradient at Pd is what is left of large parts that cancel. In our repeats of gradients over 0.3 × 10²¹ V/m² that passed our other checks, our DFT code's and VASP's sizes differed by over a quarter at 3 of 36 sites of Pd and 12 of 55 of Pt.", "In our tests on five metals of lanthanides with 4f in the core, each relaxed in both codes, our DFT code's and VASP's gradients at atoms other than the lanthanide and Pt differed by up to a quarter, and small ones and their asymmetries by more.", "Any hyperfine field from the 4f moments of Pr is left out.", "The remaining notes are on the crystal's structure and ground state.", "Pr is calculated as trivalent, with its 4f electrons held in the core, so their moment and levels are left out. Its PAW file is pslibrary's, regenerated with an added f projector that was set by agreement with VASP.", "The ground state's values with spin–orbit coupling are our DFT code's without it, plus the changes that VASP finds in r²SCAN, since our DFT code can't add it with our PAW files that hold 4f electrons in the core."], "caution": "Some of these results are doubtful; see the notes after them.", "structure": {"origin_choice": 2, "cell": {"a": 4.469, "c": 9.97}, "sites": [["Pr", "2c", 0.25, 0.25, 0.2493], ["Pd", "2a", 0.75, 0.25, 0], ["Sb", "2b", 0.75, 0.25, 0.5], ["Sb", "2c", 0.25, 0.25, 0.8515]], "relaxed_in": "r²SCAN+rVV10", "starting_structure": "a calculated one from the Materials Project"}, "values": {"sites": {"Pr": {"Vzz_1e21_V_per_m2": null}, "Pd": {"Vzz_1e21_V_per_m2": 3.05, "asymmetry": 0.0, "isotope": "105Pd", "quadrupole_coupling_size_MHz": 48.6, "highest_NQR_line_MHz": 14.6}, "Sb1": {"Vzz_1e21_V_per_m2": -36.3, "asymmetry": 0.0, "Vzz_axis": "along c", "isotope": "121Sb", "quadrupole_coupling_size_MHz": 476, "highest_NQR_line_MHz": 143}, "Sb2": {"Vzz_1e21_V_per_m2": 9.86, "asymmetry": 0.0, "Vzz_axis": "along c", "isotope": "121Sb", "quadrupole_coupling_size_MHz": 129, "highest_NQR_line_MHz": 38.8}}}, "ground_state": {"method": "r²SCAN+rVV10", "program": "our DFT code", "energy_above_hull_meV_per_atom": 0, "magnetic_order_without_4f_moments": "none"}, "notes_on_the_results": {"notes": ["In 10²¹ V/m², Vzz comes out as −2.57 (asymmetry 0.00) at Pr. That isn't given as a value, since the 4f electrons are frozen as a round shell, which leaves out their own gradient.", "By Löwdin's projections, Sb1's p orbital along the axis of Vzz holds 1.37 electrons, and the two across it 1.01 each on average; Sb2's p orbital along the axis of Vzz holds 1.15 electrons, and the two across it 1.22 each on average. These counts move charge from anions to cations, so they compare only between sites with like neighbours, and to about 0.03 electron. In our tests such counts followed large changes of a gradient, but not always those of about 10%.", "At Pd, a coarser mesh of k-points may change the gradient by up to a quarter, or by 0.04 × 10²¹ V/m² where it is small."]}, "run_times": {"this_property": ["Our DFT code, r²SCAN+rVV10 single point with electric field gradients, 2 runs (8 atoms): 16 s (968 k-points) and 23 s (1,944 k-points) on 16 vCPUs (AMD EPYC).", "Our DFT code, r²SCAN+rVV10 single point (8 atoms, 432 k-points): 31 s on 4 vCPUs (AMD EPYC).", "Together these used 12 vCPU-minutes."]}}